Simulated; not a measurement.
{"formula": "MnCr2O8", "space_group": "P-3", "property": "quasiparticle band gap", "method": {"name": "G₀W₀ from r²SCAN, without phonons or spin–orbit coupling, but for the values that name the coupling", "program": "VASP 6.6.1", "known_error": "In our tests on 16 magnetic insulators of 3d metals, G₀W₀ from r²SCAN missed the measured gap, mostly an optical one, by 0.35 eV on average and by 1.1 at worst, and was usually too narrow."}, "notes": ["The d orbitals of Mn are filled as in the ground state, but neither r²SCAN nor G₀W₀ has a U.", "The least direct gap is taken within one spin.", "Excitations within a partly filled d shell can absorb light far below this gap.", "VASP gives the quasiparticle levels, in the ground state's magnetic order, and our own scripts extrapolate them in k-points and basis and interpolate them between k-points.", "Coordinates of k are in the reciprocal axes of the conventional cell.", "The remaining notes are on the crystal's structure and ground state.", "r²SCAN+U+rVV10 can choose the wrong magnetic order, or give one to a crystal that really has none."], "caution": "The crystal's structure or ground state is in some doubt; see the notes after the results.", "structure": {"cell": {"a": 4.97, "c": 6.618}, "sites": [["Mn", "1a", 0, 0, 0], ["Cr", "2d", "1/3", "2/3", 0.247], ["O", "2d", "1/3", "2/3", 0.4831], ["O", "6g", 0.0444, 0.325, 0.1658]], "relaxed_in": "r²SCAN+U+rVV10 (U = 1.7 eV on Mn and 1 eV on Cr)", "starting_structure": "a calculated one, made by putting other elements into a structure from the Materials Project or the Crystallography Open Database and relaxing it with the learned potential PET-OMat"}, "values": {"band_gap_eV": 2.78, "gap_type": "indirect, but nearly direct", "valence_top_at": "M", "conduction_bottom_at": "near k = (0.1, 0.19, 0.08)", "least_direct_gap_eV": 2.88, "least_direct_gap_at": "M", "numerical_error_eV": 0.12, "band_gap_with_spin_orbit_eV": 2.78, "band_gap_in_r²SCAN_eV": 1.74, "distance_between_the_two_spins'_valence_tops_eV": 0.17, "distance_between_the_two_spins'_conduction_bottoms_eV": 0.08, "quasiparticle_weight_at_valence_top": 0.67, "quasiparticle_weight_at_conduction_bottom": 0.68}, "ground_state": {"method": "r²SCAN+U+rVV10", "program": "our DFT code", "energy_above_hull_meV_per_atom": 99, "band_gap_eV": 1.75, "magnetic_order": "ferromagnetic", "kind_of_order_is_decided_in_this_method": false}, "notes_on_the_results": {"notes": ["Both edges belong to the majority spin.", "The valence top of the majority spin lies 0.17 eV above the other spin's, and the conduction bottom of the majority spin lies 0.08 eV below the other spin's. So either spin may have the conduction bottom, whichever is named here. The two bottoms lie 0.33 eV apart in r²SCAN+U+rVV10 and 0.06 eV apart in r²SCAN.", "By their charge within the atoms' spheres, at the nearest k-points that were calculated, the states at the top are 65% O p and 18% Mn d, and those at the bottom 35% Cr d, 34% Mn d and 19% O p. In these runs r²SCAN's own gap is 1.74 eV. The electrons' permittivity ε∞, in the RPA on r²SCAN's orbitals, is 5.3 on the finest mesh. The quasiparticles' weights Z are 0.67 at the top and 0.68 at the bottom.", "Convergence: meshes of 8 and 12 k-points, with the screening and the empty bands cut off at 100 eV, put the two edge states 3.01 eV apart. Extrapolating the mesh changes that by −0.06 eV, and extrapolating the basis by −0.16 eV. These steps are numerical, and only their sum is G₀W₀'s gap. The basis's effect was found on a coarse mesh, with cutoffs of up to 380 eV, and carried to these states by a fit on their orbitals. The gap's numerical error is about ±0.12 eV, mostly from the k-mesh. The error of the conduction bottoms' distance is about ±0.09 eV.", "With spin–orbit coupling and the spins along c, the gap is 2.78 eV and the two spins' conduction bottoms lie 0.06 eV apart. The shifts are those of like states in self-consistent r²SCAN+U, at the edges' k-points and others near them in energy. That run has a U of 4 eV, starts from the collinear filling of the d orbitals, and tries no other.", "The remaining notes are on the crystal's structure and ground state.", "The magnetic order is undecided, since the lowest states are too close to rank with confidence."]}, "run_times": {"this_property": ["Our DFT code, r²SCAN+U+rVV10 single point with band energies (11 atoms, 288 k-points, bands at 2 k-points, spin-polarised): 32 s on 16 vCPUs (Intel Xeon)."]}}